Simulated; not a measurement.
{"formula": "RbGdSe2", "space_group": "R-3m", "property": "lattice thermal conductivity", "of": {"temperature_K": 600}, "method": {"name": "the phonons' Boltzmann equation with three-phonon, four-phonon and isotope scattering but none by spins, and wave-like tunnelling between branches, on forces from r²SCAN+rVV10", "program": "The DFT code, phono3py 4.13 and FourPhonon 1.3, with our own scripts for the force constants", "known_error": "In our test of r²SCAN near 300 K on 44 crystals that are bonded in three dimensions, it lay typically 13% above single crystals' measured values and 50% above polycrystals', and one in ten was off by a factor of 2. None of those was a metal or a magnet, or held hydrogen."}, "notes": ["The conductivity is a mean over directions, for the perfect lattice as it is at 0 K, whether or not that survives to this temperature.", "The force constants were fitted to the forces in 78 randomly displaced supercells, with Born charges found by perturbation theory with PBEsol, on the crystal as relaxed in that.", "The strongest bonds set the cubic forces' share, which says little of a loosely held atom.", "The carriers' medians are weighted by the heat that each mode carries, and that of the free path needn't be the product of the other two. These medians follow whichever modes still carry the heat, so more scattering can raise them.", "Branches are counted from the lowest at each wavevector.", "The phonons' mesh has 3,969 wavevectors, and a listed mode's share of the heat is that of all its equivalent wavevectors together. The modes nearest Γ also stand for the longer waves that the mesh misses, so their shares, and those of the lowest frequencies, depend on the mesh. The four-phonon rates are sampled at random, so the lifetime and share of a mode that is scattered mostly that way can be far off.", "Tunnelling between branches is in the conductivity, and is left out of the shares of the heat and of the medians.", "The heat capacity and the diffusivity too are the vibrations' alone.", "Wavevectors q are in the reciprocal axes of the conventional cell.", "The remaining notes are on the crystal's structure and ground state.", "The gap in r²SCAN+rVV10 is typically 20 to 30% too narrow, by our tests.", "r²SCAN+rVV10 can choose the wrong magnetic order, or give one to a crystal that really has none."], "caution": "Some of these results are doubtful; see the notes after them.", "structure": {"cell": {"a": 4.242, "c": 23.685}, "sites": [["Rb", "3a", 0, 0, 0], ["Gd", "3b", 0, 0, 0.5], ["Se", "6c", 0, 0, 0.233]], "relaxed_in": "r²SCAN+rVV10", "starting_structure": "a measured one from the Crystallography Open Database"}, "values": {"conductivity_W_per_m_K": 1.6, "conductivity_by_axis_W_per_m_K": {"a": 1.9, "b": 1.9, "c": 1.1}, "isotopically_pure_conductivity_W_per_m_K": 1.6, "conductivity_in_100_nm_grains_W_per_m_K": 1.4, "conductivity_by_axis_within_one_100_nm_grain_W_per_m_K": {"a": 1.7, "b": 1.7, "c": 0.88}, "frequency_below_which_heat_is_carried_in_100_nm_grains_cm-1": {"50%": 56, "90%": 111}, "percent_of_heat_by_the_lowest_three_branches_in_100_nm_grains": 75, "lattice_thermal_diffusivity_mm2_per_s": 1.2, "isochoric_heat_capacity_MJ_per_m3_K": 1.34, "heat_carriers": {"median_free_path_nm": 8.4, "median_speed_km_per_s": 1.7, "median_lifetime_ps": 4.8, "percent_of_heat_capacity_that_carries_half_the_heat": 4.8}, "frequency_below_which_heat_is_carried_cm-1": {"50%": 52, "90%": 104}, "percent_of_heat_by_frequency_cm-1": {"0 to 20": 15, "20 to 40": 18, "40 to 60": 28, "60 to 80": 20, "80 to 100": 7, "100 to 120": 3, "120 to 140": 1, "140 to 160": 3, "over 160": 3}, "percent_of_heat_by_branch": {"1": 31, "2": 27, "3": 21, "4": 3, "5": 7, "6": 3, "7 to 12": 8}, "modes_that_carry_the_most_heat": [{"branch": 1, "at": "q = (0, 1/21, 1/3)", "equivalent_wavevectors": 6, "frequency_cm-1": 13, "speed_km_per_s": 2.2, "lifetime_ps": 76, "percent_of_heat": 2.1}, {"branch": 3, "at": "q = (1/21, 0, 0)", "equivalent_wavevectors": 6, "frequency_cm-1": 16, "speed_km_per_s": 3.9, "lifetime_ps": 20, "percent_of_heat": 1.8}, {"branch": 2, "at": "q = (1/21, 0, 1/3)", "equivalent_wavevectors": 6, "frequency_cm-1": 13, "speed_km_per_s": 2.2, "lifetime_ps": 59, "percent_of_heat": 1.5}, {"branch": 2, "at": "q = (1/21, 0, 0)", "equivalent_wavevectors": 6, "frequency_cm-1": 10, "speed_km_per_s": 2.4, "lifetime_ps": 46, "percent_of_heat": 1.5}, {"branch": 3, "at": "q = (0, 0, 1/3)", "equivalent_wavevectors": 2, "frequency_cm-1": 17, "speed_km_per_s": 3.5, "lifetime_ps": 47, "percent_of_heat": 1.4}, {"branch": 1, "at": "q = (1/21, 0, 1/3)", "equivalent_wavevectors": 6, "frequency_cm-1": 11, "speed_km_per_s": 1.8, "lifetime_ps": 64, "percent_of_heat": 1.1}, {"branch": 1, "at": "q = (1/21, 0, 0)", "equivalent_wavevectors": 6, "frequency_cm-1": 9, "speed_km_per_s": 2.3, "lifetime_ps": 30, "percent_of_heat": 0.9}, {"branch": 2, "at": "q = (1/21, 1/21, 1/3)", "equivalent_wavevectors": 12, "frequency_cm-1": 19, "speed_km_per_s": 2.5, "lifetime_ps": 14, "percent_of_heat": 0.8}], "heat_capacity_weighted_anharmonic_linewidth_percent_of_frequency": 2.8, "cubic_forces_at_classical_thermal_displacements_percent_of_harmonic": 30, "four_phonon_percent_of_heat_carrying_phonons_scattering": 16, "tunnelling_percent_of_conductivity": 6}, "ground_state": {"method": "r²SCAN+rVV10", "program": "dft", "energy_above_hull_meV_per_atom": 0, "magnetic_order": "antiferromagnetic"}, "notes_on_the_results": {"notes": ["The forces are those of the antiferromagnetic state that was calculated, at 0 K. Its spins then have less symmetry than the crystal, so the fit averages the force constants over their domains, and misses the harmonic forces by 0.9%. Heat that the spins carry is left out, and so is their scattering of phonons. That scattering would lower the lattice's part, above all where the spins are disordered. In our test at 300 K, MnF₂, MnO and MnTe, and NiO and Fe₂O₃ with a U, came out at 0.7 to 1.4 times their measured conductivities, but Cr₂O₃ at 3.4 times.", "The conductivity would be 23% higher without four-phonon scattering, and 2% lower in the relaxation-time approximation.", "Our own correction for the longest sound waves, which phono3py's mesh samples poorly, gives 5% of the conductivity.", "The grains' walls are taken to scatter every phonon. The conductivity in grains includes 0.10 W/(m K) of tunnelling, which was calculated again with the walls' scattering added to the modes' widths. The values by axis within one grain include tunnelling.", "Tunnelling isn't calculated again for the mean values without four-phonon scattering and with one isotope of each element, but is held at 0.10 W/(m K).", "By the fitted force constants, the lowest optical mode at Γ is 72 cm⁻¹, moving the atoms mostly perpendicular to c, with 75% of its kinetic energy on Rb and 22% on Gd; and the lowest mode of the waves that double the cell, at q = (0, 0, 3/2), is 35 cm⁻¹, moving the atoms mostly perpendicular to c, with 58% of its kinetic energy on Gd and 42% on Se. Under 40 cm⁻¹ the fit can be off by tens of cm⁻¹, and can hide a weak instability. A mode can be low because its atoms are heavy, so these shares needn't show which atom is held most loosely.", "A separate calculation of its harmonic spectrum, by frozen waves, found no imaginary mode at its own wavevectors."]}, "run_times": {"this_property": ["Drawing of randomly displaced supercells: 1 s on 4 vCPUs (AMD EPYC).", "r²SCAN+rVV10 single point, 82 runs (spin-polarised): from 8 s (24 atoms, 2×2×2 k-mesh) to 42 s (40 atoms, 12 k-points) on 16 vCPUs (AMD EPYC), summing to 32 min.", "PBEsol single point, 2 runs (8 atoms, spin-polarised): 7 s (36 k-points) and 20 s (160 k-points) on 4 vCPUs (AMD EPYC).", "PBEsol relaxation (8 atoms, 36 k-points, spin-polarised, 5 steps): 12 s on 4 vCPUs (AMD EPYC).", "PBEsol single point with band energies (8 atoms, 160 k-points, bands at 88 k-points, spin-polarised): 14 s on 16 vCPUs (AMD EPYC).", "PBEsol single point with band energies (8 atoms, 160 k-points, bands at 21 k-points, spin-polarised): 19 s on 4 vCPUs (AMD EPYC).", "PBEsol DFPT permittivity and Born charges with their ground state (8 atoms, 80 k-points, further k-points of its own for the field's response, spin-polarised): 39 s on 16 vCPUs (AMD EPYC).", "phono3py and FourPhonon, phonon Boltzmann transport with three-phonon scattering and randomly sampled four-phonon processes, after a fit of force constants to given forces (4 atoms, 3,969 three-phonon q-points): 3.4 min on 16 vCPUs (Intel Xeon).", "Together these used 9.8 vCPU-hours."]}}